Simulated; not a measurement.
{"formula": "SrHfS3", "space_group": "C2/m", "property": "Bader charges", "method": {"name": "r²SCAN+rVV10, with Bader's analysis of the density", "program": "our DFT code", "known_error": "In our tests on over 100 crystals, our DFT code's and VASP's mean charges of an element differed by 0.01 e in the median, and by about 0.3 e at most, in perchlorates, where our DFT code's match a calculation with all the electrons."}, "notes": ["Sites are numbered by element in the order of the structure's list, and are given only where an element's atoms differ by 0.05 e or more.", "A Bader charge is not an oxidation state: in a salt it's usually smaller, and in an alloy it also counts how the atoms share the space.", "Our own script averages the atoms' charges, and gives any maximum of the density on a bond between two like atoms of a non-metal or metalloid to those atoms.", "The values leave out spin–orbit coupling.", "The remaining notes are on the crystal's structure and ground state.", "The gap in r²SCAN+rVV10 is typically 20 to 30% too narrow, by our tests."], "caution": "The crystal's structure or ground state is in some doubt; see the notes after the results.", "values": {"mean_charges_e": {"Sr": 1.53, "Hf": 2.26, "S": -1.26}, "charges_of_unlike_sites_e": {"S1": -1.22, "S2": -1.25, "S3": -1.32}, "mean_basin_volumes_Å3": {"Sr": 18.5, "Hf": 12.3, "S": 29.9}}, "structure": {"cell": {"a": 13.121, "b": 3.737, "c": 10.423, "beta": 109.43}, "sites": [["Sr", "4i", 0.0477, 0, 0.3584], ["Hf", "4i", 0.2505, 0, 0.1637], ["S", "4i", 0.1413, 0, 0.9015], ["S", "4i", 0.3711, 0, 0.8057], ["S", "4i", 0.3722, 0, 0.3993]], "relaxed_in": "r²SCAN+rVV10", "starting_structure": "a calculated one from the Alexandria database"}, "ground_state": {"method": "r²SCAN+rVV10", "program": "our DFT code", "energy_above_hull_meV_per_atom": 92, "magnetic_order": "none"}, "notes_on_the_results": {"notes": ["The remaining notes are on the crystal's structure and ground state.", "The crystal lies 92 meV per atom above another structure of this formula, one from OQMD in space group Pnma."]}, "run_times": {"this_property": ["Our DFT code, r²SCAN+rVV10 single point with Bader charges (10 atoms, 180 k-points): 6 s on 16 vCPUs (AMD EPYC)."]}}